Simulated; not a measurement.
{"formula": "Bi2NiCoO6", "space_group": "P2_1/c", "property": "band gap", "method": {"name": "HSE06, without phonons or spin–orbit coupling", "program": "dft", "known_error": "In our tests HSE06 and r²SCAN disagreed on which magnets are half-metals, as on Co₂MnSi and Co₂FeSi, and we have no test of one spin's gap against measurement."}, "notes": ["HSE06 exaggerates a metal's splitting of the spins, and can make a half-metal of one that really has no such gap, or no moments.", "The calculation keeps the crystal's symmetry, so it could miss a gap that needs orbitals or charges to order, or atoms to pair.", "The remaining notes are on the crystal's structure and ground state.", "r²SCAN+U can choose the wrong magnetic order, or give one to a crystal that really has none."], "caution": "The crystal's structure or ground state is in some doubt; see the notes after the results.", "structure": {"cell": {"a": 5.3, "b": 5.612, "c": 9.226, "beta": 124.72}, "sites": [["Bi", "4e", 0.2361, 0.0607, 0.7473], ["Ni", "2a", 0, 0, 0], ["Co", "2d", 0.5, 0, 0.5], ["O", "4e", 0.1561, 0.1846, 0.4573], ["O", "4e", 0.2672, 0.7078, 0.45], ["O", "4e", 0.3592, 0.0349, 0.2583]], "relaxed_in": "r²SCAN+U (U = 2.4 eV on Ni and 2.3 eV on Co)", "starting_structure": "a calculated one from the Alexandria database"}, "values": {"band_gap_eV": 0.0, "gap_of_one_spin_eV": 2.8, "sizes_of_the_largest_moments_within_atomic_spheres_μB": {"Ni": 1.65, "O": 0.11}}, "ground_state": {"method": "r²SCAN+U", "program": "dft", "energy_above_hull_meV_per_atom": 61, "band_gap_eV": 0.0, "band_gap_with_spin_orbit_eV": 0.0, "magnetic_order": "ferromagnetic"}, "notes_on_the_results": {"notes": ["It is a half-metal in HSE06: the minority spin has a gap of 2.80 eV, with the Fermi level about 0.1 eV above the gap's lower edge.", "In r²SCAN+U it isn't a half-metal.", "The remaining notes are on the crystal's structure and ground state.", "The crystal comes out as a metal with its U, which suits insulators: a U favours moments, and an order of charges or orbitals that would open a gap can be missed."]}, "run_times": {"this_property": ["HSE06 single point with band energies, 2 runs (20 atoms, 80 k-points, bands at 12 k-points, spin-polarised): 22 to 28 min each on 16 vCPUs (AMD EPYC).", "PBEsol+U single point, 2 runs (20 atoms, 12 k-points, spin-polarised): 14 to 22 s each on 4 vCPUs.", "PBEsol+U search for the lowest filling of the orbitals (20 atoms, 12 k-points, spin-polarised, light settings): 5.4 min on 4 vCPUs (Intel Xeon).", "Together these used 14 vCPU-hours."]}}